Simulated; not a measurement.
{"formula": "CrPO4", "space_group": "Cmcm", "property": "dielectric response", "method": {"name": "PBEsol+U (U = 2.8 eV on Cr) perturbation theory, at 0 K, in its magnetic order and averaged over that order's domains", "program": "dft", "known_error": "In our tests of PBEsol on magnetic insulators, nearly all with a U, the electronic permittivity was typically 17% above the measured one (17 crystals, whose mean errors ran from 5 to 40%), and the static one typically 15% off, mostly too high, and at worst by about 43% (19, many measured at room temperature)."}, "notes": ["The indices and the reflectance, at normal incidence, hold well below the gap and above the vibrations, and the polarisability is by Clausius and Mossotti's relation. A single permittivity is a mean over directions, and the single index and the reflectance follow from the mean electronic permittivity. The principal indices are listed lowest first, and the birefringence is their spread.", "Tensors have x along a and y in the plane of a and b, and a Born tensor is that of the atom at its site's listed position, with a row for each direction of the field. An element's sites are numbered in the structure's order.", "The listed frequencies are harmonic, at Γ and transverse, with each degenerate set given once. Stability away from Γ wasn't calculated.", "The remaining notes are on the crystal's structure and ground state.", "In our tests on oxides, the gap in r²SCAN with a U missed measured ones by 0.5 eV on average, and was about as often too wide as too narrow.", "r²SCAN+U can choose the wrong magnetic order, or give one to a crystal that really has none."], "structure": {"cell": {"a": 5.174, "b": 7.778, "c": 6.166}, "sites": [["Cr", "4a", 0, 0, 0], ["P", "4c", 0, 0.3498, 0.25], ["O", "8f", 0, 0.2462, 0.0437], ["O", "8g", 0.2462, 0.4699, 0.25]], "relaxed_in": "r²SCAN+U (U = 1 eV on Cr)", "starting_structure": "a calculated one from the Materials Project"}, "values": {"static_permittivity": 8.18, "electronic_permittivity": 4.11, "ionic_permittivity": 4.06, "refractive_index": 2.03, "principal_refractive_indices": [1.996, 2.042, 2.046], "birefringence": 0.05, "reflectance_below_the_gap": 0.115, "electronic_polarisability_Å3_per_formula_unit": 7.52, "static_permittivity_tensor": [[8.92, 0, 0], [0, 7.93, 0], [0, 0, 7.68]], "electronic_permittivity_tensor": [[3.98, 0, 0], [0, 4.19, 0], [0, 0, 4.17]], "born_charges_e": [{"site": "Cr", "mean": 3.32, "tensor": [[2.67, 0, 0], [0, 3.61, -0.45], [0, 0.5, 3.68]]}, {"site": "P", "mean": 4.22, "tensor": [[4.85, 0, 0], [0, 4.39, 0], [0, 0, 3.43]]}, {"site": "O1", "mean": -1.78, "tensor": [[-1.04, 0, 0], [0, -2.58, -0.91], [0, -0.92, -1.72]]}, {"site": "O2", "mean": -1.99, "tensor": [[-2.72, -0.96, 0], [-1.01, -1.42, 0], [0, 0, -1.83]]}], "infrared_active_frequencies_cm-1": [210, 224, 286, 342, 363, 419, 456, 505, 525, 528, 642, 831, 879, 1039, 1096], "permittivity_that_each_adds": [0.01, 0.21, 0.35, 0.16, 0.8, 0.06, 0.46, 0.55, 0.01, 0.07, 0.16, 0.62, 0.13, 0.27, 0.18], "other_optical_frequencies_cm-1": [191, 227, 245, 246, 292, 301, 366, 434, 445, 466, 488, 518, 528, 658, 858, 904, 1052, 1176], "highest_polar_longitudinal_frequency_cm-1": 1174}, "ground_state": {"method": "r²SCAN+U", "program": "dft", "energy_above_hull_meV_per_atom": 0, "magnetic_order": "antiferromagnetic"}, "notes_on_the_results": {"notes": ["Perturbation theory here doesn't take r²SCAN+U with spin, so the crystal was relaxed again in PBEsol+U, with a U of 2.8 eV on Cr. These results are for that crystal, and the structure that is given is the one from which it began. The new cell is 0.3% smaller, and its gap on the k-mesh is 2.28 eV.", "Of the 4.06 that the ions add to the mean permittivity, 0.80 comes from the vibration at 363 cm⁻¹ (kinetic energy 64% O and 36% Cr), 0.62 from that at 831 cm⁻¹ (63% O and 37% P) and 0.55 from that at 505 cm⁻¹ (71% O and 28% Cr). The lowest vibration that adds 0.1 or more is at 224 cm⁻¹ (90% O and 10% Cr), and adds 0.21. The polar vibrations' mean frequency, weighted by what each adds and taken over inverse squares, is 421 cm⁻¹.", "The lowest optical vibration's kinetic energy is 68% O and 32% P, and the highest one's 58% O and 42% P.", "The structure's symmetry forbids piezoelectricity."]}, "run_times": {"this_property": ["PBEsol+U single point (24 atoms, 40 k-points, spin-polarised): 17 s on 4 vCPUs (Intel Xeon).", "PBEsol+U single point (24 atoms, 144 k-points, spin-polarised): 15 s on 16 vCPUs (Intel Xeon).", "PBEsol+U relaxation (24 atoms, 40 k-points, spin-polarised, 6 steps): 23 s on 16 vCPUs (AMD EPYC).", "PBEsol+U single point with band energies, 4 runs (24 atoms, 144 k-points, spin-polarised): from 13 s (bands at 15 k-points) to 15 s (bands at 96 k-points) on 16 vCPUs (AMD EPYC), summing to 56 s.", "PBEsol+U DFPT Γ-point phonons, permittivity and Born charges with their ground state (24 atoms, 72 k-points, 192-point k-mesh for the field's response in a reduced basis, spin-polarised): 32 min on 16 vCPUs (AMD EPYC).", "Together these used 8.9 vCPU-hours."]}}